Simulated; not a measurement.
{"formula": "Ba4RhAuZn2", "space_group": "P-6m2", "property": "phonon-limited electrical resistivity", "method": {"name": "Harmonic phonons and their coupling to the electrons by linear response in r²SCAN, without spin–orbit coupling, and then the Boltzmann equation, whose result our own script scales to the converged plasma energy", "program": "dft", "known_error": "In our tests it gave 0.35 to 1.6 times the measured resistivities of 37 compounds, and typically 0.85 times."}, "notes": ["The mesh of phonons stands for a supercell 14 Å wide. The electrons' smearing of 0.4 eV, with which the phonons were calculated, can hide a weak charge-density wave. For the sums over the Fermi surface, the phonons and their coupling were interpolated onto a much denser mesh.", "The resistivity that is given without an axis is the inverse of the conductivity's mean over directions, the mean free path is a mean too, and the plasma energy a root mean square.", "Spin–orbit coupling is left out, which may matter with Au.", "In our tests on 20 superconductors, λ in r²SCAN was typically 1.5 times the value inferred from experiment."], "caution": "Some of these results are doubtful; see the notes after them.", "values": {"resistivity_300K_microohm_cm": 71, "resistivity_by_axis_300K_microohm_cm": {"a": 73, "c": 67}, "resistivity_rise_300K_percent_per_K": 0.34, "resistivity_77K_microohm_cm": 16, "resistivity_of_8nm_wire_along_best_of_three_axes_300K_microohm_cm": 89, "current_weighted_mean_free_path_300K_nm": 7.1, "drude_lifetime_300K_fs": 16, "electronic_thermal_conductivity_by_wiedemann_franz_300K_W_per_m_K": 10, "plasma_energy_eV": 2.1, "plasma_energy_by_axis_eV": {"a": 2.1, "c": 2.1}, "root_mean_square_fermi_speed_1e6_m_per_s": 0.37, "states_of_both_spins_at_fermi_level_per_eV_per_atom": 0.48, "electron_phonon_coupling_lambda": 0.27, "transport_electron_phonon_coupling": 0.28, "phonon_energy_below_which_half_of_the_transport_coupling_lies_meV": 7.5, "phonon_energy_below_which_half_of_the_resistivity_at_77K_lies_meV": 7.1}, "structure": {"cell": {"a": 4.529, "c": 16.898}, "sites": [["Ba", "2g", 0, 0, 0.3726], ["Ba", "2h", "1/3", "2/3", 0.1212], ["Rh", "1e", "2/3", "1/3", 0], ["Au", "1f", "2/3", "1/3", 0.5], ["Zn", "1a", 0, 0, 0], ["Zn", "1d", "1/3", "2/3", 0.5]], "relaxed_in": "r²SCAN+rVV10", "starting_structure": "a calculated one from the Open Quantum Materials Database"}, "ground_state": {"method": "r²SCAN+rVV10", "program": "dft", "energy_above_hull_meV_per_atom": 18, "magnetic_order": "none"}, "notes_on_the_results": {"notes": ["The values aren't for the structure given, but for the one to which it relaxes again in r²SCAN without dispersion forces, where its volume is 3.1% larger.", "The density of states is averaged over much less than 0.1 eV, and a mean over that range differs from it.", "In μΩ cm, the resistivity is 1207 times the transport coupling, λ_tr, over the square of the plasma energy in eV, times 0.99 for how fully 300 K excites the phonons, and times 0.93 for the rest: the current favours the states that scatter least, and the bands change within kT of the Fermi level. The rise with temperature and the value at 77 K are by Ziman's formula, which at 77 K lay 10 to 80% above the full Boltzmann equation in our tests.", "The wire is a square one along c, the best of three directions at right angles, whose walls scatter every electron diffusely. Wires in other directions may differ: in our two tests on cubic metals, they gave up to 7% more in NiAl, and about twice as much in ReO₃.", "The mean free path isn't scaled to the converged plasma energy, and its convergence with the mesh for the Fermi surface wasn't checked. With an eighth of the points on the mesh for the Fermi surface, the resistivity comes out 4% lower, and changes by up to 6% along single directions, and the wire's differs by 1%. That is usually mostly the coarser mesh's own error, and no error bar. The full mesh's density of states is within 3% of the converged one. The phonons' own mesh wasn't refined. The phonons were calculated directly at none of the wavevectors that would double the primitive cell, so an instability there could be missed."]}, "run_times": {"this_property": ["r²SCAN single point (8 atoms, 50 k-points): 11 s on 4 vCPUs (Intel Xeon).", "r²SCAN relaxation (8 atoms, 192 k-points, 4 steps): 28 s on 4 vCPUs (Intel Xeon).", "r²SCAN relaxation (8 atoms, 363 k-points, 4 steps): 18 s on 16 vCPUs (Intel Xeon).", "r²SCAN DFPT electron–phonon coupling with its ground state, Boltzmann resistivity and Eliashberg equations (8 atoms, 72 k-points, 9-point q-mesh, 1,944-point fine k- and q-mesh): 48 min on 16 vCPUs (Intel Xeon).", "Together these used 13 vCPU-hours."]}}